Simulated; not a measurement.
{"step": "Al(acac)I2* → Al(acac)I* + I*", "abbreviations": {"acac": "acetylacetonate, C5H7O2"}, "face": "NiAl(110)", "about": "Part of a network of reactions for the thermal atomic layer deposition of NiAl on itself. The slab was cut from the crystal at rev-vdW-DF2's lattice (a = 2.881 Å), and is 6.2 Å thick, with its lowest 50% of atoms held and Al and Ni outermost. In rev-vdW-DF2 it had the lowest surface energy of 8 endings of 5 low-index faces that aren't polar, each in its smallest cell, at chemical potentials midway between those of the film's equilibria with its two neighbouring solids. In rev-vdW-DF2's tests of this slab with Cl, CO and an adatom, a finer k-mesh than the energies' moved an energy of adsorption by up to 0.02 eV (1.2%), a wider cell (where the site was the same) by 0.01 eV (1.1%), and more held layers by 0.04 eV (2.9%), where the percentages are of those energies' mean size.", "method": "Plane-wave PAW DFT in our DFT code. rev-vdW-DF2 made the structures and vibrations, from starts that learned potentials proposed, and r²SCAN+rVV10, optB88-vdW and RPBE are single points on those structures. optB88-vdW is close kin to rev-vdW-DF2, so their agreement shows little, and RPBE has no dispersion, so it binds large fragments too weakly. A star marks what is adsorbed. Each fragment is alone in its cell on a clean face, where a film that grows is crowded and rough. Energies are electronic, with no zero-point energy unless they say so. The slab is Al56Ni56, with its lowest 56 atoms held, in a cell of 1.64 nm² by 25 Å, with a dipole correction. Its k-mesh is 2×2 shifted for structures and 3×3 for energies, which are extrapolated from a Gaussian smearing of 0.2 eV. Each energy had a search for lower electronic states. rev-vdW-DF2's also tested for a magnet, and the other methods have spin only where it found one. Wavenumbers are with the slab held still, so by the reduced mass the stretch of a bond to one of its atoms is too low, by up to about half where that atom is much the lighter. Reactants and products are each at their lowest found, and apart, from runs that aren't among those timed here. Free molecules and solids were relaxed in rev-vdW-DF2 too, in cells and meshes of their own, and each method has one cutoff for them and the slab. Atoms count as bonded within 1.22 times the sum of their covalent radii plus 0.1 Å, and hollows of different stacking aren't told apart.", "search": "The learned potential PET-MAD began 18 scans and 40 guesses with the bonds half made, and refined the lowest, which it also tried at 24 other places. Another learned potential climbed from 32 copies of the lowest tops. DFT tried 4 of the lowest paths, and a lower one may exist. Moves between sites and conformers are taken to be faster than the step. One calculator jumped between all these structures, which is the likely cause of any warning on its trajectory's energy.", "known_errors": ["Against 15 barriers of small molecules on Ru, Rh, Ir and NiAl, derived from measurements (three are those of functionals that match molecular beams, one of them RPBE), the mean absolute error was 0.41 eV (46% of the mean size) in rev-vdW-DF2, 0.50 (55%) in r²SCAN+rVV10, 0.35 (39%) in optB88-vdW and 0.16 (18%) in RPBE. On average rev-vdW-DF2 put the 7 from the gas 0.56 eV (77%) too low, the 5 splittings on the surface 0.29 eV (31%) too low and the 3 recombinations 0.28 eV (22%) too high. In rev-vdW-DF2, 29 differences between them of over 0.2 eV (0.87 on average) were 58% off, and 86% had the right sign. So rev-vdW-DF2 missed our pass mark (0.2 eV and 25%, with differences under 50% off and 85% right in sign). RPBE met it. Trends between faces are barely tested. No measured case had a halogen, a precursor or a large ligand, or was on Mo or a silicide.", "In all 26 whole reactions that were checked against tabulated enthalpies (of metal halides, carbonyls and RuO₄), all four methods put the way from the gaseous precursor to the film too far uphill, by a mean 1.6 to 1.9 eV a molecule (47% to 57% of the mean size). Their spread doesn't show this error, and how it's shared among the steps is unknown.", "A random 162 steps were searched again on PET-MAD alone, about three times as hard and from another seed. In rev-vdW-DF2 its top was over 0.1 eV lower (about 14% of a typical barrier) in 24, and that much higher in 11. Only 10 of the lower ones were converged saddles that lead to the products, and those were at most 0.5 eV lower.", "As a test of the program alone, VASP made r²SCAN+rVV10 single points on the same structures for 1099 steps of smaller fragments without spin. Its barriers differed from our DFT code's by a mean 0.004 eV (0.6% of their mean size), and by at most 0.03."], "outcome": "The top is a saddle that was converged on DFT's forces, with a negative curvature along its mode. DFT relaxations from its two sides gave the structures before and after it. Those could stop at 0.05 eV/Å, so either may be a shelf and no true minimum.", "top_above_the_reactants_eV": {"rev-vdW-DF2": 0.22, "r²SCAN+rVV10": 0.26, "optB88-vdW": 0.22, "RPBE": 0.21, "range": "0.05 eV, 22% of their mean size (0.04 eV without RPBE)"}, "top_above_the_free_molecule_eV": {"rev-vdW-DF2": -0.85, "r²SCAN+rVV10": -1.09, "optB88-vdW": -0.87, "RPBE": 1.58, "range": "2.67 eV, 243% of their mean size (0.24 eV without RPBE)", "signs": "differ, but only by RPBE's"}, "reaction_energy_eV": {"rev-vdW-DF2": -0.93, "r²SCAN+rVV10": -0.91, "optB88-vdW": -0.93, "RPBE": -1.75, "range": "0.84 eV, 74% of their mean size (0.02 eV without RPBE)", "signs": "agree"}, "rates": {"about": "By transition-state theory, at kT/h over the highest in free energy of the top and the two sides, with no tunnelling, diffusion or count of equivalent paths. Where two fragments meet, a constant is per site, and is to be multiplied by both coverages. The adsorbate's atoms vibrate harmonically on a rigid slab, with imaginary modes and those under 50 cm⁻¹ raised to that, which understates the entropy of what is loosely bound.", "°C": [200, 300, 400], "forward": {"rev-vdW-DF2_zero_point_change_to_the_top_eV": -0.01, "rev-vdW-DF2_prefactor_over_the_top_at_300_°C_per_s": "2.7e+12", "log10_rate_constant_per_s": {"rev-vdW-DF2": [10.2, 10.6, 10.9], "r²SCAN+rVV10": [9.7, 10.2, 10.6], "optB88-vdW": [10.2, 10.6, 10.9], "RPBE": [10.3, 10.7, 11.0], "range": [0.6, 0.5, 0.4], "range_without_RPBE": [0.5, 0.4, 0.3]}}, "backward": {"rev-vdW-DF2_zero_point_change_to_the_top_eV": -0.03, "rev-vdW-DF2_prefactor_over_the_top_at_300_°C_per_s": "5.2e+09", "log10_rate_constant_per_s": {"rev-vdW-DF2": [-2.2, -0.2, 1.2], "r²SCAN+rVV10": [-2.4, -0.3, 1.1], "optB88-vdW": [-2.3, -0.2, 1.2], "RPBE": [-10.9, -7.3, -4.8], "range": [8.7, 7.1, 6.0], "range_without_RPBE": [0.2, 0.1, 0.1]}}, "from_the_gas": {"about": "Of an ideal gas that is trapped at every collision, and then either leaves or takes this step, on 15 sites a nm².", "collisions_per_site_and_s_at_10_Pa": [4100.0, 3800.0, 3500.0], "log10_chance_per_collision": {"rev-vdW-DF2": [-0.1, -0.8, -1.8], "r²SCAN+rVV10": [0.0, 0.0, -0.3], "optB88-vdW": [0.0, -0.7, -1.7], "RPBE": [-25.1, -22.2, -20.0], "range": [25.1, 22.2, 19.7], "range_without_RPBE": [0.1, 0.8, 1.5]}}}, "in_rev-vdW-DF2": {"apart": {"Al(acac)I2*": "C to 1 Al and 1 Ni; O to 1 Al (×2); C to 1 Ni (×2); I to 1 Ni", "Al(acac)I*": "Al to 1 Al and 1 Ni; I to 1 Al", "I*": "I to 2 Al and 2 Ni"}, "along_the_path": {"before": {"eV_against_the_top_on_the_structures_mesh": -0.21, "parting_Al1–I17_Å": 2.55, "bonded": "C to 1 Al and 1 Ni; O to 1 Al (×2); C to 1 Ni (×2); I to 1 Ni"}, "top": {"eV_against_the_top_on_the_structures_mesh": 0.0, "parting_Al1–I17_Å": 2.68, "bonded": "Al to 2 Al; C to 1 Al and 1 Ni; O to 1 Al (×2); C to 1 Ni (×2); I to 1 Al"}, "after": {"eV_against_the_top_on_the_structures_mesh": -0.84, "parting_Al1–I17_Å": 4.29, "bonded": "Al to 2 Al and 1 Ni; C to 1 Al and 1 Ni; O to 1 Al (×2); C to 1 Ni (×2); I to 2 Al and 2 Ni"}}, "at_the_top": {"bonds_to_the_slab_Å": {"Al1–Al(s)": [2.98, 3.13], "C6–Ni(s)": [2.07], "C6–Al(s)": [2.53], "O7–Al(s)": [1.87], "C8–Ni(s)": [2.12], "C10–Ni(s)": [2.07], "O15–Al(s)": [1.9], "I17–Al(s)": [2.86]}, "own_bonds_Å": {"C2–C6": 1.52, "Al1–O7": 1.82, "C6–O7": 1.48, "C6–C8": 1.48, "C8–C10": 1.42, "C10–C11": 1.51, "Al1–O15": 1.85, "C10–O15": 1.44, "Al1–I16": 2.54, "Al1–I17": 2.68}, "bader_charge_e": -1.39, "bader_charges_e": {"Al1": 2.22, "C2": 0.04, "C6": 0.23, "O7": -1.43, "C8": -0.14, "C10": 0.3, "C11": 0.03, "O15": -1.43, "I16": -0.7, "I17": -0.64}, "work_function_eV": {"clean": 4.87, "with_it": 4.77}, "d_band_centre_of_the_bonded_atoms_when_clean_eV": -1.54, "largest_move_of_a_slab_atom_Å": 0.33, "wavenumbers_cm-1": "35i 28 33 50 70 96 108 122 147 196 201 244 253 270 278 289 312 344 354 397 438 508 537 558 578 691 739 751 878 915 988 996 1016 1025 1100 1156 1232 1348 1354 1400 1409 1415 1422 1436 2908 2911 2978 2991 2999 3008 3022", "structure_Å": "Al1 0.00 0.00 2.51; C2 -0.76 -3.64 2.91; H3 -0.59 -3.14 3.88; H4 -1.85 -3.72 2.74; H5 -0.36 -4.66 2.97; C6 -0.10 -2.86 1.80; O7 -0.68 -1.51 1.74; C8 1.37 -2.76 1.93; H9 1.83 -3.65 2.38; C10 2.23 -1.63 1.93; C11 3.49 -1.64 2.77; H12 4.22 -0.91 2.39; H13 3.95 -2.64 2.78; H14 3.22 -1.37 3.80; O15 1.70 -0.29 1.85; I16 0.47 -0.22 5.00; I17 -2.17 1.56 2.75; Al(s) 1.93 0.35 0.07; Al(s) -0.62 -1.28 -0.11; Ni(s) -0.36 -3.79 -0.04; Ni(s) 2.13 -2.34 -0.01; Al(s) -2.83 1.95 0.00"}}, "notes": ["Whatever has over nine atoms other than H is in a wider cell than the rest. Each energy is taken against its own cell's clean slab.", "In RPBE the reactant lies above the free molecule at this structure, so that method's rates here mean little.", "No barrier was sought between the gas and its adsorbed state."], "run_times": ["a search for a fragment's poses with the learned potential PET-MAD (129 atoms): 1,535 s on 16 vCPUs (AMD EPYC).", "a search for a step's saddles with the learned potential PET-MAD (129 atoms): 1,306 s on 16 vCPUs (Intel Xeon).", "rev-vdW-DF2 search for a saddle and its ends in our DFT code, with the learned potential PET-MAD choosing the steps, 2 runs (129 atoms): 1,494 to 1,870 s each on 16 vCPUs (AMD EPYC).", "rev-vdW-DF2 relaxation of a slab in our DFT code (112 atoms): 39 s on 16 vCPUs (AMD EPYC).", "rev-vdW-DF2 single point on a slab in our DFT code, with a search for lower electronic states, 3 runs (112 to 129 atoms): 30 to 663 s each on 16 vCPUs (AMD EPYC).", "r²SCAN+rVV10 single point on a slab in our DFT code, with a search for lower electronic states, 2 runs (112 to 129 atoms): 181 to 403 s each on 16 vCPUs (AMD EPYC).", "optB88-vdW single point on a slab in our DFT code, with a search for lower electronic states, 2 runs (112 to 129 atoms): 49 to 87 s each on 16 vCPUs (AMD EPYC).", "RPBE single point on a slab in our DFT code, with a search for lower electronic states, 2 runs (112 to 129 atoms): 39 to 110 s each on 16 vCPUs (AMD EPYC).", "searches for saddles and their ends with a learned potential, and not DFT (129 atoms): 24 s on one shared H100.", "rev-vdW-DF2 force constants of an adsorbate by finite differences in our DFT code, 3 runs (129 atoms): 1,002 to 1,590 s each on 16 vCPUs (AMD EPYC)."]}